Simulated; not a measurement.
{"title": "On LaCl₃(10-10), one La atom takes 1 CH₃ in exchange for the surface's halide", "sort": "ligand exchange", "process": "A model of a step in thermal atomic layer etching. Materials and reagents are varied systematically, so this pair needn't be a known or workable etch.", "surface": "LaCl₃(10-10). The reacting atom is one of the top La atoms, chosen for its low coordination. It starts with 8 Cl as neighbours, of which no Cl is terminal.", "notation": "Each energy is that of its equation's right side less the left, so it's negative where energy is released. What isn't in square brackets is a gas.", "series": [{"series": "On chlorides, heavier halides and chlorinated surfaces, a metal atom takes 1 CH₃ in exchange for the surface's halide", "what_changes": "the surface", "here": "LaCl₃(10-10)"}, {"series": "On LaCl₃(10-10), one La atom takes 1 of an anionic ligand in exchange for the surface's halide", "what_changes": "the ligand", "here": "CH₃"}, {"series": "On LaCl₃(10-10), one La atom takes one CH₃ after another", "what_changes": "their number", "here": 1}], "method": {"slab": "The slab was cut from the crystal, at r²SCAN+rVV10's lattice, as a stoichiometric and nonpolar one whose ending the learned potential PET-MAD chose. Both its sides were relaxed in r²SCAN+rVV10 before its lowest atoms were held. For this record DFT relaxed all but the 24 held atoms of the slab's 96 (La₂₄Cl₇₂), in a periodic cell of 14.92 by 15.09 Å at 60° (1.96 nm²) that is 32.5 Å high.", "dft": "Plane-wave PAW DFT in our DFT code, with a cutoff of 570 eV (around which the plane waves fade out), the Γ point alone, Gaussian smearing of 0.02 eV and a dipole correction. Each gas is one molecule in a box, at the same cutoff. Structures were converged on r²SCAN+rVV10's own forces, to 0.03 eV/Å unless a doubt says otherwise, by our optimiser, in which a learned potential only chooses the next point. Each energy is then a single point with a search for lower electronic states, magnetic ones included. The values in HSE06-D3(BJ), rev-vdW-DF2, RPBE and ωB97M-V are such single points on r²SCAN+rVV10's structures, and not those methods' own minima or saddles. RPBE has no dispersion term, so can put a state that dispersion binds, as it does a large adsorbed molecule, far too high.", "search": "Each changed surface was searched with the potential PET-MAD-S 1.6, learned from r²SCAN without spin, with D3(BJ) added, in 144 to 480 relaxations from random starts, short hot dynamics, ligands placed anew and hops of anions. Only forms in which every ligand is whole and bonded to the reacting atom, and no other metal atom has moved by over 1.6 Å, were counted. Those counts include a deeper search, from new starts and with more moves of anions, for the surface without its La atom and 3 Cl. The vacancy was also searched without the limit on moves, which gained 0.1 eV at most. Molecules' shapes and spins were searched with the learned potential OrbMol-v2. DFT relaxed the lowest one or few of each, and its own lowest is given. A lower form may exist.", "crystal": "The bulk crystal is LaCl₃ in the space group P6_3/m, relaxed in r²SCAN+rVV10, with a 4×4×5 mesh of k-points."}, "known_errors": ["This sort missed our check against the temperatures at which chlorosilanes and TiCl₄ begin to etch fluoride powders, which tests only an order. Over 17 cases, the energy of an atom's whole removal from one flat face in r²SCAN+rVV10 put 28 of 38 like pairs (74%) in the measured order, where the mark was 75% and chance gives 50%. Those cases rest on seven slabs, and no other ligand or sort of surface was tested.", "A search with twice the effort and another seed led DFT to a form of one of the changed surfaces over 0.1 eV lower in 11 of 46 repeated cases (by up to 1.33 eV). Those repeats were made without any deeper search. On halides, slabs with 1.5 to 2.1 times the atoms changed 12 cases' energies by 0.076 eV on average (2.1% of their mean size), and by at most 0.22. VASP, on the same structures and where it found the same total moments, changed 26 cases' energies by 0.035 eV on average (1.3% of their mean size), and by at most 0.18. A finer k-mesh changed 24 cases' energies by 0.007 eV on average (0.2% of their mean size), and by at most 0.08.", "With two or more ligands on the atom, one search alone can miss a far lower form. ", "Molecules and crystals passed our check of the changes between like cases, against measured or tabulated enthalpies, which include the vibrations that these energies lack. r²SCAN+rVV10's mean errors, with their shares of the enthalpies' mean size, were 0.17 eV (5%) for 19 sublimations of halides, 0.10 eV (9%) for 13 gaseous dimers and adducts, 0.31 eV (33%) for 9 gas reactions that each exchange two to four F for Cl (half of it from InF₃ alone) and 0.33 eV (35%) for 4 reactions that form gaseous acetylacetonates. In the first two groups its values mostly lie above the enthalpies. On r²SCAN+rVV10's structures the four shares were 4, 8, 50 and 52% in HSE06-D3(BJ); 11, 10, 39 and 46% in rev-vdW-DF2; 43, 42, 41 and 53% in RPBE; 4, 5, 35 and 24% in ωB97M-V.", "Energies are electronic ones, extrapolated to no smearing, with no zero-point, thermal or entropy terms and no spin–orbit coupling. They hold for this slab and coverage, and the slab's size wasn't varied for this case.", "These are differences between minima. No barrier was calculated, nor any decomposition of the ligands, and each gas is the one written molecule, though some would condense or form larger ones."], "values": [{"quantity": "energy to take up the last ligand from its acid", "definition": "[the starting surface] + CH₄ → [the surface with 1 CH₃ on its La atom and 1 Cl fewer] + HCl", "eV": {"r²SCAN+rVV10": 2.96, "HSE06-D3(BJ)": 2.95, "rev-vdW-DF2": 2.85, "RPBE": 2.85, "ωB97M-V": 2.94}, "agreement": "The 4 methods with dispersion agree on the sign, and span 0.11 eV, or 4% of r²SCAN+rVV10's value. RPBE, without dispersion, has the same sign as r²SCAN+rVV10."}, {"quantity": "energy for the atom to leave with its ligands", "definition": "[the surface with 1 CH₃ on its La atom and 1 Cl fewer] → [the surface without its La atom and 3 Cl] + LaCl₂(CH₃)", "eV": {"r²SCAN+rVV10": 4.73, "HSE06-D3(BJ)": 4.86, "rev-vdW-DF2": 4.32, "RPBE": 2.01, "ωB97M-V": 5.24}, "agreement": "The 4 methods with dispersion agree on the sign, and span 0.92 eV, or 19% of r²SCAN+rVV10's value. RPBE, without dispersion, has the same sign as r²SCAN+rVV10."}, {"quantity": "energy for the atom to leave as its plain halide", "definition": "[the starting surface] → [the surface without its La atom and 3 Cl] + LaCl₃", "eV": {"r²SCAN+rVV10": 4.93, "HSE06-D3(BJ)": 5.1, "rev-vdW-DF2": 4.51, "RPBE": 2.21, "ωB97M-V": 5.44}, "agreement": "The 4 methods with dispersion agree on the sign, and span 0.93 eV, or 19% of r²SCAN+rVV10's value. RPBE, without dispersion, has the same sign as r²SCAN+rVV10."}, {"quantity": "energy of the whole removal from this site", "definition": "[the starting surface] + CH₄ → [the surface without its La atom and 3 Cl] + LaCl₂(CH₃) + HCl", "eV": {"r²SCAN+rVV10": 7.69, "HSE06-D3(BJ)": 7.8, "rev-vdW-DF2": 7.17, "RPBE": 4.86, "ωB97M-V": 8.17}, "agreement": "The 4 methods with dispersion agree on the sign, and span 1.00 eV, or 13% of r²SCAN+rVV10's value. RPBE, without dispersion, has the same sign as r²SCAN+rVV10."}, {"quantity": "energy of the whole removal from the bulk crystal", "definition": "[one La atom's share of the bulk crystal] + CH₄ → LaCl₂(CH₃) + HCl", "eV": {"r²SCAN+rVV10": 6.25, "HSE06-D3(BJ)": 6.35, "rev-vdW-DF2": 5.85, "RPBE": 4.15, "ωB97M-V": 6.53}, "agreement": "The 4 methods with dispersion agree on the sign, and span 0.68 eV, or 11% of r²SCAN+rVV10's value. RPBE, without dispersion, has the same sign as r²SCAN+rVV10."}], "states": {"about": "All of these are r²SCAN+rVV10's, unless a key names another method. An atom's number is its place in the cell, and a bonded neighbour is any atom within about 1.3 times the sum of the covalent radii. A slab's gap and edges are those of the whole thin slab at its k-points, surface states and underside included, so they aren't the material's own. Where a molecule has no bound empty level, its LUMO is a state of its box. The dipole is the whole cell's, and is positive where its positive end is on top. Numbers differ from state to state. Positions are those of the reacting atom, its ligands and their bonded neighbours, or of the atoms around a vacancy, with the vacuum along +z.", "each": [{"state": "the starting surface", "formula": "La₂₄Cl₇₂", "bonded_neighbours_Å": {"La22": "8 Cl at 2.87 to 3.00"}, "bonds_that_tie_it_to_the_surface_Å": {"La22": [2.87, 2.87, 2.89, 2.93, 2.95, 2.95, 3.0, 3.0]}, "bader_charges_e": {"La22": 2.14}, "gap_eV": {"r²SCAN+rVV10": 4.34, "HSE06-D3(BJ)": 5.71}, "band_edges_from_the_vacuum_eV": {"r²SCAN+rVV10": {"highest_filled": -8.01, "lowest_empty": -3.68}, "HSE06-D3(BJ)": {"highest_filled": -8.57, "lowest_empty": -2.87}}, "dipole_e_Å": -0.01, "positions_Å": "La22 11.19 1.09 16.20; Cl56 10.42 -1.09 14.37; Cl57 13.23 -1.09 16.48; Cl65 12.98 1.09 13.88; Cl75 10.42 3.28 14.37; Cl76 13.23 3.28 16.48; Cl77 8.31 1.09 15.90; Cl85 10.32 -1.09 17.85; Cl89 10.31 3.28 17.85"}, {"state": "the surface with 1 CH₃ on its La atom and 1 Cl fewer", "formula": "La₂₄CH₃Cl₇₁", "other_starts_relaxed_by_dft_lie_higher_by_eV": [0.0, 0.37, 0.37], "bonded_neighbours_Å": {"La22": "H98 2.68, C96 2.69, Cl77 2.90, Cl85 2.90, Cl75 2.91, Cl65 2.94, Cl76 2.97, Cl56 3.01, Cl57 3.08"}, "bonds_that_tie_it_to_the_surface_Å": {"La22": [2.9, 2.9, 2.91, 2.94, 2.97, 3.01, 3.08]}, "ligands'_bonds_to_metal_atoms_Å": ["CH₃: C96–La20 2.76, C96–La22 2.69"], "rise_from_its_starting_place_Å": 0.0, "bader_charges_e": {"La22": 2.12, "C96": -0.53, "sum over the ligands": -0.6}, "gap_eV": {"r²SCAN+rVV10": 3.33, "HSE06-D3(BJ)": 4.65}, "band_edges_from_the_vacuum_eV": {"r²SCAN+rVV10": {"highest_filled": -6.84, "lowest_empty": -3.51}, "HSE06-D3(BJ)": {"highest_filled": -7.35, "lowest_empty": -2.69}}, "dipole_e_Å": 0.17, "positions_Å": "La20 11.20 5.36 16.17; La22 11.17 1.22 16.20; Cl56 10.42 -1.06 14.38; Cl57 13.23 -1.06 16.47; Cl65 13.00 1.12 13.90; Cl75 10.43 3.27 14.28; Cl76 13.27 3.29 16.51; Cl77 8.29 1.12 15.89; Cl85 10.32 -1.01 17.85; C96 10.39 3.26 17.76; H97 9.40 2.79 17.80; H98 11.06 2.68 18.44; H99 10.23 4.18 18.35"}, {"state": "CH₄", "formula": "CH₄", "bonded_neighbours_Å": {"H1": "C2 1.09"}, "bader_charges_e": {"H1": -0.01, "C2": 0.02}}, {"state": "HCl", "formula": "HCl", "bonded_neighbours_Å": {"H1": "Cl2 1.28"}, "bader_charges_e": {"H1": 0.29, "Cl2": -0.29}}, {"state": "the surface without its La atom and 3 Cl", "formula": "La₂₃Cl₆₉", "other_starts_relaxed_by_dft_lie_higher_by_eV": [0.01, 0.19, 0.56], "bonded_neighbours_Å": {"Cl55": "La13 2.77, La14 2.88", "Cl73": "La21 2.77, La20 2.88", "Cl63": "La17 2.80, La16 2.80", "Cl85": "La20 2.76, La16 2.98", "Cl81": "La14 2.76, La17 2.98", "La14": "Cl81 2.76, Cl54 2.85, Cl55 2.88, Cl59 2.89, Cl82 2.90, Cl56 2.90, Cl76 2.94", "La20": "Cl85 2.76, Cl61 2.85, Cl73 2.88, Cl84 2.89, Cl68 2.89, Cl70 2.90, Cl69 2.93", "La16": "9 Cl at 2.80 to 3.09"}, "gap_eV": {"r²SCAN+rVV10": 4.16, "HSE06-D3(BJ)": 5.48}, "dipole_e_Å": 0.16, "positions_Å": "La14 18.58 9.74 15.98; La16 22.20 16.32 14.21; La20 18.58 18.67 15.98; Cl55 17.50 12.23 15.02; Cl63 20.38 14.20 14.05; Cl73 17.50 16.18 15.02; Cl81 20.50 11.62 16.61; Cl85 20.50 16.79 16.61"}, {"state": "LaCl₂(CH₃)", "formula": "LaCH₃Cl₂", "bonded_neighbours_Å": {"La1": "C4 2.42, Cl3 2.59, Cl2 2.59"}, "bader_charges_e": {"La1": 1.99, "Cl2": -0.71, "Cl3": -0.71, "C4": -0.5}, "homo_lumo_gap_eV": {"r²SCAN+rVV10": 3.56, "HSE06-D3(BJ)": 4.03}, "positions_Å": "La1 9.27 8.79 8.27; Cl2 9.51 9.74 10.67; Cl3 8.89 10.48 6.34; C4 7.42 7.24 8.27; H5 6.46 7.76 8.37; H6 7.36 6.66 7.34; H7 7.47 6.52 9.10"}, {"state": "LaCl₃", "formula": "LaCl₃", "bonded_neighbours_Å": {"La1": "Cl3 2.58, Cl4 2.58, Cl2 2.58"}, "bader_charges_e": {"La1": 2.07, "Cl4": -0.69}}]}, "run_times": ["r²SCAN+rVV10 relaxation in our DFT code, with the learned potential PET-MAD choosing the steps, 13 runs (92 to 99 atoms): 38 to 223 s each on 16 vCPUs (AMD EPYC, Intel Xeon).", "r²SCAN+rVV10 single point in our DFT code, with a search for lower electronic states, 13 runs (92 to 99 atoms): 76 to 339 s each on 16 vCPUs (AMD EPYC, Intel Xeon, Intel Xeon Platinum 8375C).", "search for low forms with the learned potential PET-MAD and D3(BJ), 5 runs (92 to 99 atoms): 737 to 2,035 s each on 16 vCPUs (AMD EPYC, Intel Xeon).", "search for low forms with the learned potential PET-MAD and D3(BJ) (96 atoms): 1,406 s on 32 vCPUs (AMD EPYC).", "rev-vdW-DF2 single point in our DFT code, with a search for lower electronic states, 4 runs (92 to 99 atoms): 58 to 163 s each on 16 vCPUs (AMD EPYC, Intel Xeon 6975P-C).", "RPBE single point in our DFT code, with a search for lower electronic states, 4 runs (92 to 99 atoms): 40 to 100 s each on 16 vCPUs (AMD EPYC).", "HSE06-D3(BJ) single point in our DFT code, with a search for lower electronic states, 3 runs (92 to 96 atoms): 18 to 22 s each on one H200.", "ωB97M-V single point in our DFT code, with a search for lower electronic states, 2 runs (96 to 99 atoms): 46 to 65 s each on one H100.", "HSE06-D3(BJ) single point in our DFT code, with a search for lower electronic states (99 atoms): 619 s on 16 vCPUs (AMD EPYC).", "a run of our DFT code that needed more memory (99 atoms): 975 s on 16 vCPUs (AMD EPYC).", "search for a molecule's low forms with the learned potential OrbMol-v2, 4 runs (2 to 7 atoms): 9 to 16 s each on 8 vCPUs (AMD EPYC).", "r²SCAN+rVV10 relaxation of a molecule in our DFT code, with the learned potential OrbMol-v2 choosing the steps, 4 runs (2 to 7 atoms): 12 to 49 s each on 16 vCPUs (AMD EPYC, Intel Xeon).", "r²SCAN+rVV10 single point of a molecule in our DFT code, with a search for lower electronic states, 4 runs (2 to 7 atoms): 34 to 78 s each on 8 vCPUs (AMD EPYC, Intel Xeon).", "rev-vdW-DF2 single point of a molecule in our DFT code, with a search for lower electronic states, 4 runs (2 to 7 atoms): 21 to 47 s each on 8 vCPUs (AMD EPYC, Intel Xeon).", "RPBE single point of a molecule in our DFT code, with a search for lower electronic states, 4 runs (2 to 7 atoms): 9 to 28 s each on 8 vCPUs (AMD EPYC, Intel Xeon).", "HSE06-D3(BJ) single point of a molecule in our DFT code, with a search for lower electronic states, 3 runs (2 to 5 atoms): 17 to 31 s each on 8 vCPUs (AMD EPYC).", "ωB97M-V single point of a molecule in our DFT code, with a search for lower electronic states, 3 runs (2 to 5 atoms): 60 to 78 s each on 8 vCPUs (AMD EPYC).", "ωB97M-V single point in our DFT code, with a search for lower electronic states, 2 runs (92 atoms): 45 to 48 s each on one H200.", "HSE06-D3(BJ) single point of a molecule in our DFT code, with a search for lower electronic states (7 atoms): 25 s on 16 vCPUs (AMD EPYC).", "ωB97M-V single point of a molecule in our DFT code, with a search for lower electronic states (7 atoms): 110 s on 16 vCPUs (AMD EPYC).", "r²SCAN+rVV10 single point of the bulk crystal in our DFT code, with a search for lower electronic states (8 atoms): 7 s on 16 vCPUs (AMD EPYC).", "rev-vdW-DF2 single point of the bulk crystal in our DFT code, with a search for lower electronic states (8 atoms): 5 s on 16 vCPUs (AMD EPYC).", "RPBE single point of the bulk crystal in our DFT code, with a search for lower electronic states (8 atoms): 5 s on 16 vCPUs (AMD EPYC).", "HSE06-D3(BJ) single point of the bulk crystal in our DFT code, with a search for lower electronic states (8 atoms): 97 s on 16 vCPUs (AMD EPYC).", "ωB97M-V single point of the bulk crystal in our DFT code, with a search for lower electronic states (8 atoms): 18 s on one H200."]}